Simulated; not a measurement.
{"formula": "LaNi2Rh3", "space_group": "P6/mmm", "property": "surface energy and work function", "of": {"face": "(0 0 0 1)", "termination": "half a plane of LaNi2, with 3 Rh at 2.00 Å beneath it as cut"}, "method": {"name": "r²SCAN on a slab", "program": "dft", "known_error": "In our r²SCAN tests, work functions were 0.2 eV too low on average and up to 0.7 (37 faces of 16 crystals), and five elements' mean surface energies within 21% of measurement; compounds' are untested."}, "notes": ["The slab has no spin, so any moment that Ni would take up at the face is left out.", "The surface stress is rough: in our test on one face of a metal, it went from 0.8 to 1.9 N/m with the mesh and the thickness.", "The cut leaves half of one plane on each side, and a face that ends in a whole plane can have very different values.", "The slab is bare and stoichiometric. A learned potential (PET-OMat) chose its cut and starting positions, from which r²SCAN relaxed it. A reconstruction may have been missed, and no other thickness was tried."], "values": {"surface_energy_J_per_m2": 2.26, "work_function_eV": 3.29, "tensile_surface_stress_averaged_over_directions_N_per_m": 1.7, "outer_atoms_move_out_from_slab_middle_A": {"La": -0.44, "Ni": -0.15}}, "structure": {"cell": {"a": 5.257, "c": 4.008}, "sites": [["La", "1a", 0, 0, 0], ["Ni", "2c", "1/3", "2/3", 0], ["Rh", "3g", 0.5, 0, 0.5]], "relaxed_in": "r²SCAN", "starting_structure": "a calculated one from the Materials Project", "slab": {"atoms": 48, "thickness_A": 16.0, "surface_cell": {"a": 5.26, "b": 9.1, "gamma": 90.0}}}, "ground_state": {"method": "r²SCAN", "program": "dft", "energy_above_hull_meV_per_atom": 6, "magnetic_order": "none"}, "notes_on_the_results": {"notes": ["The cut breaks 25.1 La–Rh (3.31 Å), 25.1 Ni–Rh (2.51 Å), 12.5 La–Ni (3.03 Å), 4.2 La–La (4.01 Å) and 4.2 Ni–Ni (3.03 Å) bonds per nm², for the two new faces together.", "Another cut of this face gives 2.22 J/m², as the mean of its two sides."]}, "run_times": {"this_property": ["The learned potential PET-OMat, first guess at the structure, which DFT may not use (6 atoms): 7 s on 4 vCPUs (AMD EPYC).", "The learned potential PET-OMat, screening and relaxations of candidate slabs, 4 runs (at most 112 atoms): from 45 s (1 face) to 3.8 min (12 faces) on 16 vCPUs (AMD EPYC), summing to 6.6 min.", "r²SCAN relaxation in a fixed cell (18 atoms, 63 k-points, cell with vacuum, 5 steps): 85 s on 4 vCPUs (Intel Xeon 6975P-C).", "r²SCAN relaxation in a fixed cell (30 atoms, 49 k-points, cell with vacuum, 6 steps): 94 s on 16 vCPUs (Intel Xeon).", "r²SCAN single point, 2 runs (cell with vacuum): 85 s (18 atoms, 154 k-points) and 99 s (30 atoms, 121 k-points) on 16 vCPUs.", "r²SCAN single point, 2 runs (6 atoms): 19 s (2,662 k-points) and 72 s (2,310 k-points) on 4 vCPUs.", "r²SCAN relaxation in a fixed cell, 4 runs (cell with vacuum): from 22 s (24 atoms, 49 k-points, 4 steps) to 5.4 min (60 atoms, 24 k-points, 8 steps) on 16 vCPUs, summing to 9.6 min.", "r²SCAN single point, 6 runs: from 28 s (12 atoms, 1,122 k-points) to 5.3 min (60 atoms, 54 k-points, cell with vacuum) on 16 vCPUs, summing to 11 min.", "r²SCAN single point (6 atoms, 2,057 k-points): 9 s on 4 vCPUs (AMD EPYC).", "Together these used 8.8 vCPU-hours.", "These runs were for 6 cuts of its faces together."]}}